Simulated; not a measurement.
{"material": "KNbO₃/PbHfO₃ on KTaO₃(001)", "family": "junctions of perovskite oxides", "design": {"substrate": "KTaO3", "face": "001", "first": "KNbO3", "second": "PbHfO3"}, "junction": "KNbO₃/PbHfO₃ on KTaO₃(001)", "structure": "perovskite", "substrate": "KTaO₃", "face": "(001)", "method": {"program": "dft", "version": "0.2.0 for most permittivities and relaxations of superlattices", "settings": "PAW at 520 eV. Each layer is relaxed in r²SCAN as a strained bulk crystal. Its band edges are those of a dielectric-dependent hybrid, which is PBE0 with its share of exact exchange set once to the inverse of the layer's electronic permittivity in r²SCAN. r²SCAN adds the shifts from a finer k-mesh and from spin–orbit coupling. The potentials at the atoms of an r²SCAN superlattice line up the two layers, whose middles are held while the interfaces relax, and the barriers are the mean of its two interfaces'."}, "check_against_measurements": {"summary": "The barrier for holes was compared with five measured junctions (Schafranek et al., 2011; Treske et al., 2015; Baniecki et al., 2017; Kim et al., 2019; Hoffmann et al., 2026), which are too few for a verdict. Two of the five are photoemission values that their authors think 0.3 and 0.4 eV too small, and two more junctions were left out since laboratories disagree. Its mean error was 0.58 eV in a value, more than the measured values' mean size of 0.34 eV, and 0.43 eV in a change between two junctions, which beats predicting no change (0.73 eV) only through one of the five. Two barriers calculated as 1.1 eV were measured as 0.16 and 0.30 eV, and one calculated as −0.54 eV as 0.15 eV. HSE06, which hadn't been chosen beforehand, did better on the same five, with 0.37 eV in a value and 0.16 eV in a change. The barrier for electrons did worse than predicting no change, with a mean error of 1.2 eV on six junctions, whose values were derived from valence offsets and gaps, or from tunnelling fits that their authors call underestimates (Kim et al., 2017 and 2019; Cho et al., 2021). Alloys and the gaps are unchecked.", "properties": {"barrier for holes": {"bar": "missed, with too few cases, an error in a change of 0.43 eV, against a bar of 0.35 and 0.73 for predicting no change, and an error in a value of 0.58 eV, against a bar of 0.17", "least_change_taken_as_resolved": "0.75 eV"}}, "failed": {"barrier for electrons": "an error in a change of 0.83 eV, against a bar of 0.13 and 0.27 for predicting no change"}}, "warnings": "An alloy is one small ordered cell, the interfaces are undoped, and the atoms don't vibrate. Whether a layer could be grown, or would relax its strain, separate or take another structure, is untested. Each bulk layer keeps a centre of inversion, so a ferroelectric is calculated unpolarised. The superlattice's free planes can polarise. In five junctions with a titanate, barring their moves in the plane changed the r²SCAN line-up by up to 0.05 eV. Relaxed in the DFT code's r²SCAN, eleven alloys' lattice constants lay from 0.1% below to 0.8% above the interpolated ones, so an alloy's strains can be out by that much. Two B cations in equal amounts are in rock-salt order, whose gap may be far from a random alloy's. The layers share an AO plane at one interface and a BO₂ plane at the other, and the barriers are the mean of the two. Those planes leave no charge even where the cations' valences differ, so any electron gas is left out.", "definitions": "The barrier for electrons is the second layer's conduction edge less the first's, and that for holes is the first's valence edge less the second's. Of the four methods, the last is the result, and the only one that the check against measurements speaks of. The substrate only sets the lattice in the plane. Strain is positive under tension, against a lattice that in an alloy is interpolated linearly between calculated ones.", "barriers_from_the_first_layer_into_the_second_eV": {"r²SCAN": {"electrons": 1.246, "holes": -0.495}, "HSE06": {"electrons": 1.18, "holes": -0.775}, "dielectric-dependent hybrid": {"electrons": 1.149, "holes": -0.711}, "that hybrid with spin–orbit coupling": {"electrons": 0.846, "holes": -0.701}}, "calculated_alignment": "staggered (type II)", "layers": [{"material": "KNbO₃", "is_an_ordered_model_of_an_alloy": false, "strains_along_the_cell_vectors_in_the_plane_percent": [-0.16, -0.16], "principal_strains_in_the_plane_percent": [-0.16, -0.16], "strain_along_the_growth_percent": 0.06, "mean_bonds_A": {"Nb–O": 1.996}, "mean_B_O_B_angles_degrees": {"in the plane": 180.0, "across the plane": 180.0}, "electronic_permittivity_r2scan": 5.73, "share_of_exact_exchange": 0.175, "orbitals_of_the_edges_r2scan": {"valence": {"O 2p": 1.0}, "conduction": {"Nb 4d": 1.0}}, "gap_eV": {"r²SCAN": 1.952, "HSE06": 2.834, "dielectric-dependent hybrid": 2.947, "that hybrid with spin–orbit coupling": 2.902}, "structure_before_relaxing_A": {"symbols": ["O", "O", "O", "O", "O", "O", "O", "O", "O", "O", "O", "O", "Nb", "Nb", "Nb", "Nb", "K", "K", "K", "K"], "cell": [[5.643, 0.0, 0.0], [0.0, 5.643, 0.0], [0.0, 0.0, 7.999645]], "positions": [[1.269675, 1.551825, -0.20002], [4.091175, 1.269675, 0.20002], [1.551825, 4.373325, -0.20002], [4.373325, 4.091175, 0.20002], [0.28211, 0.0, 1.999911], [2.53939, 2.8215, 1.999911], [1.269675, 1.551825, 4.199842], [4.091175, 1.269675, 3.799803], [1.551825, 4.373325, 4.199842], [4.373325, 4.091175, 3.799803], [-0.28211, 0.0, 5.999734], [3.10361, 2.8215, 5.999734], [0.0, 0.0, 0.0], [2.8215, 2.8215, 0.0], [0.0, 0.0, 3.999823], [2.8215, 2.8215, 3.999823], [2.8215, 0.0, 1.999911], [0.0, 2.8215, 1.999911], [2.8215, 0.0, 5.999734], [0.0, 2.8215, 5.999734]]}, "structure_after_relaxing_A": {"symbols": ["O", "O", "O", "O", "O", "O", "O", "O", "O", "O", "O", "O", "Nb", "Nb", "Nb", "Nb", "K", "K", "K", "K"], "cell": [[5.643, 0.0, 0.0], [0.0, 5.643, 0.0], [0.0, 0.0, 7.997081]], "positions": [[1.410723, 1.410778, 7.997016], [4.232223, 1.410722, 6.5e-05], [1.410777, 4.232278, 7.997016], [4.232277, 4.232222, 6.5e-05], [0.000109, 3e-06, 1.99927], [2.821391, 2.821503, 1.99927], [1.410723, 1.410778, 3.998606], [4.232223, 1.410722, 3.998476], [1.410777, 4.232278, 3.998606], [4.232277, 4.232222, 3.998476], [5.642891, -3e-06, 5.997811], [2.821609, 2.821497, 5.997811], [0.0, 0.0, 0.0], [2.8215, 2.8215, 0.0], [0.0, 0.0, 3.998541], [2.8215, 2.8215, 3.998541], [2.821574, 6e-06, 1.99927], [-7.4e-05, 2.821506, 1.99927], [2.821426, -6e-06, 5.997811], [7.4e-05, 2.821494, 5.997811]]}}, {"material": "PbHfO₃", "is_an_ordered_model_of_an_alloy": false, "strains_along_the_cell_vectors_in_the_plane_percent": [-2.94, -2.94], "principal_strains_in_the_plane_percent": [-2.94, -2.94], "strain_along_the_growth_percent": 2.85, "mean_bonds_A": {"Hf–O": 2.072}, "mean_B_O_B_angles_degrees": {"in the plane": 154.0, "across the plane": 170.5}, "electronic_permittivity_r2scan": 5.86, "share_of_exact_exchange": 0.171, "orbitals_of_the_edges_r2scan": {"valence": {"O 2p": 0.753, "Pb 6s": 0.24}, "conduction": {"O 2s": 0.148, "O 2p": 0.049, "Hf 5s": 0.01, "Hf 5d": 0.044, "Pb 6p": 0.746}}, "gap_eV": {"r²SCAN": 2.703, "HSE06": 3.239, "dielectric-dependent hybrid": 3.385, "that hybrid with spin–orbit coupling": 3.048}, "structure_before_relaxing_A": {"symbols": ["O", "O", "O", "O", "O", "O", "O", "O", "O", "O", "O", "O", "Hf", "Hf", "Hf", "Hf", "Pb", "Pb", "Pb", "Pb"], "cell": [[5.643, 0.0, 0.0], [0.0, 5.643, 0.0], [0.0, 0.0, 8.370597]], "positions": [[1.269675, 1.551825, -0.209271], [4.091175, 1.269675, 0.209271], [1.551825, 4.373325, -0.209271], [4.373325, 4.091175, 0.209271], [0.282142, 0.0, 2.092649], [2.539358, 2.8215, 2.092649], [1.551825, 1.269675, 4.39457], [4.373325, 1.551825, 3.976028], [1.269675, 4.091175, 4.39457], [4.091175, 4.373325, 3.976028], [-0.282142, 0.0, 6.277948], [3.103642, 2.8215, 6.277948], [0.0, 0.0, 0.0], [2.8215, 2.8215, 0.0], [0.0, 0.0, 4.185299], [2.8215, 2.8215, 4.185299], [2.8215, 0.0, 2.092649], [0.0, 2.8215, 2.092649], [2.8215, 0.0, 6.277948], [0.0, 2.8215, 6.277948]]}, "structure_after_relaxing_A": {"symbols": ["O", "O", "O", "O", "O", "O", "O", "O", "O", "O", "O", "O", "Hf", "Hf", "Hf", "Hf", "Pb", "Pb", "Pb", "Pb"], "cell": [[5.643, 0.0, 0.0], [0.0, 5.643, 0.0], [0.0, -0.048126, 8.456277]], "positions": [[1.091976, 1.680899, 8.364551], [3.913476, 1.092475, 0.091726], [1.729524, 4.502399, 8.364551], [4.551024, 3.913975, 0.091726], [0.175719, -0.012032, 2.114069], [2.645781, 2.809468, 2.114069], [1.729524, 1.068412, 4.319865], [4.551024, 1.704962, 4.136413], [1.091976, 3.889912, 4.319865], [3.913476, 4.526462, 4.136413], [5.467281, -0.036095, 6.342208], [2.997219, 2.785405, 6.342208], [0.0, 0.0, 0.0], [2.8215, 2.8215, -0.0], [0.0, -0.024063, 4.228139], [2.8215, 2.797437, 4.228139], [2.766146, -0.012032, 2.114069], [0.055354, 2.809468, 2.114069], [2.876854, -0.036095, 6.342208], [-0.055354, 2.785405, 6.342208]]}}], "superlattice": {"thicknesses_A": {"KNbO₃": 22.0, "PbHfO₃": 27.5}, "atoms_held": [1, 3, 6, 8, 11, 14, 17, 20, 23, 26, 29, 31, 34, 36, 39, 42, 45, 48, 51, 53, 56, 59, 63, 66, 70, 73, 76, 79, 82, 85, 89, 92, 95, 98, 102, 105, 108, 111, 115, 118], "structure_before_relaxing_A": {"symbols": ["O", "O", "O", "O", "O", "O", "O", "O", "O", "O", "O", "O", "O", "O", "O", "O", "O", "O", "O", "O", "O", "O", "O", "O", "O", "O", "O", "O", "O", "O", "O", "O", "O", "Nb", "Nb", "Nb", "Nb", "Nb", "Nb", "Nb", "Nb", "Nb", "Nb", "Nb", "K", "K", "K", "K", "K", "K", "K", "K", "K", "K", "K", "O", "O", "O", "O", "O", "O", "O", "O", "O", "O", "O", "O", "O", "O", "O", "O", "O", "O", "O", "O", "O", "O", "O", "O", "O", "O", "O", "O", "O", "O", "O", "O", "O", "O", "O", "O", "O", "O", "O", "Hf", "Hf", "Hf", "Hf", "Hf", "Hf", "Hf", "Hf", "Hf", "Hf", "Hf", "Hf", "Hf", "Pb", "Pb", "Pb", "Pb", "Pb", "Pb", "Pb", "Pb", "Pb", "Pb", "Pb", "Pb", "Pb"], "cell": [[5.643, 0.0, 0.0], [0.0, 5.643, 0.0], [0.0, -0.15641, 49.474873]], "positions": [[1.410723, 1.254369, 49.474808], [1.410723, 1.410778, 7.997016], [1.410723, 1.410778, 15.994097], [4.232223, 1.410722, 7.997146], [4.232223, 1.410722, 15.994227], [1.410777, 4.075868, 49.474808], [1.410777, 4.232278, 7.997016], [1.410777, 4.232278, 15.994097], [4.232277, 4.232222, 7.997146], [4.232277, 4.232222, 15.994227], [0.000109, 3e-06, 1.99927], [0.000109, 3e-06, 9.996351], [0.000109, 3e-06, 17.993432], [2.821391, 2.821503, 1.99927], [2.821391, 2.821503, 9.996351], [2.821391, 2.821503, 17.993432], [1.410723, 1.410778, 3.998606], [1.410723, 1.410778, 11.995687], [1.410723, 1.410778, 19.992768], [4.232223, 1.410722, 3.998476], [4.232223, 1.410722, 11.995557], [4.232223, 1.410722, 19.992638], [1.410777, 4.232278, 3.998606], [1.410777, 4.232278, 11.995687], [1.410777, 4.232278, 19.992768], [4.232277, 4.232222, 3.998476], [4.232277, 4.232222, 11.995557], [4.232277, 4.232222, 19.992638], [5.642891, -3e-06, 5.997811], [5.642891, -3e-06, 13.994892], [2.821609, 2.821497, 5.997811], [2.821609, 2.821497, 13.994892], [2.821609, 2.821497, 21.991973], [-0.0, -0.0, -0.0], [-0.0, -0.0, 7.997081], [-0.0, -0.0, 15.994162], [2.8215, 2.8215, 7.997081], [2.8215, 2.8215, 15.994162], [-0.0, -0.0, 3.998541], [-0.0, -0.0, 11.995622], [-0.0, -0.0, 19.992703], [2.8215, 2.8215, 3.998541], [2.8215, 2.8215, 11.995622], [2.8215, 2.8215, 19.992703], [2.821574, 6e-06, 1.99927], [2.821574, 6e-06, 9.996351], [2.821574, 6e-06, 17.993432], [5.642926, 2.821506, 1.99927], [5.642926, 2.821506, 9.996351], [5.642926, 2.821506, 17.993432], [2.821426, -6e-06, 5.997811], [2.821426, -6e-06, 13.994892], [7.4e-05, 2.821494, 5.997811], [7.4e-05, 2.821494, 13.994892], [7.4e-05, 2.821494, 21.991973], [1.091976, 1.716994, 24.014316], [1.091976, 1.668868, 32.470593], [1.091976, 1.620742, 40.92687], [3.913476, 1.080444, 24.197768], [3.913476, 1.032318, 32.654045], [3.913476, 0.984192, 41.110322], [3.913476, 1.092475, 0.091726], [1.729524, 4.538494, 24.014316], [1.729524, 4.490368, 32.470593], [1.729524, 4.442242, 40.92687], [4.551024, 3.901944, 24.197768], [4.551024, 3.853818, 32.654045], [4.551024, 3.805692, 41.110322], [4.551024, 3.913975, 0.091726], [0.175719, -0.024063, 26.220111], [0.175719, -0.072189, 34.676388], [0.175719, -0.120315, 43.132665], [2.645781, 2.797437, 26.220111], [2.645781, 2.749311, 34.676388], [2.645781, 2.701185, 43.132665], [1.729524, 1.056381, 28.425907], [1.729524, 1.008255, 36.882184], [1.729524, 0.960129, 45.338461], [4.551024, 1.692931, 28.242455], [4.551024, 1.644805, 36.698732], [4.551024, 1.596679, 45.155009], [1.091976, 3.877881, 28.425907], [1.091976, 3.829755, 36.882184], [1.091976, 3.781629, 45.338461], [3.913476, 4.514431, 28.242455], [3.913476, 4.466305, 36.698732], [3.913476, 4.418179, 45.155009], [5.467281, -0.0, 21.991973], [5.467281, -0.048126, 30.44825], [5.467281, -0.096252, 38.904527], [5.467281, -0.144378, 47.360804], [2.997219, 2.773374, 30.44825], [2.997219, 2.725248, 38.904527], [2.997219, 2.677122, 47.360804], [-0.0, -0.012031, 24.106042], [-0.0, -0.060157, 32.562319], [-0.0, -0.108283, 41.018596], [2.8215, 2.809469, 24.106042], [2.8215, 2.761343, 32.562319], [2.8215, 2.713217, 41.018596], [2.8215, 2.8215, -0.0], [-0.0, -0.036094, 28.334181], [-0.0, -0.08422, 36.790458], [-0.0, -0.132346, 45.246735], [2.8215, 2.785406, 28.334181], [2.8215, 2.73728, 36.790458], [2.8215, 2.689154, 45.246735], [2.766146, -0.024063, 26.220111], [2.766146, -0.072189, 34.676388], [2.766146, -0.120315, 43.132665], [0.055354, 2.797437, 26.220111], [0.055354, 2.749311, 34.676388], [0.055354, 2.701185, 43.132665], [2.876854, -0.0, 21.991973], [2.876854, -0.048126, 30.44825], [2.876854, -0.096252, 38.904527], [2.876854, -0.144378, 47.360804], [5.587646, 2.773374, 30.44825], [5.587646, 2.725248, 38.904527], [5.587646, 2.677122, 47.360804]]}, "structure_after_relaxing_A": {"symbols": ["O", "O", "O", "O", "O", "O", "O", "O", "O", "O", "O", "O", "O", "O", "O", "O", "O", "O", "O", "O", "O", "O", "O", "O", "O", "O", "O", "O", "O", "O", "O", "O", "O", "Nb", "Nb", "Nb", "Nb", "Nb", "Nb", "Nb", "Nb", "Nb", "Nb", "Nb", "K", "K", "K", "K", "K", "K", "K", "K", "K", "K", "K", "O", "O", "O", "O", "O", "O", "O", "O", "O", "O", "O", "O", "O", "O", "O", "O", "O", "O", "O", "O", "O", "O", "O", "O", "O", "O", "O", "O", "O", "O", "O", "O", "O", "O", "O", "O", "O", "O", "O", "Hf", "Hf", "Hf", "Hf", "Hf", "Hf", "Hf", "Hf", "Hf", "Hf", "Hf", "Hf", "Hf", "Pb", "Pb", "Pb", "Pb", "Pb", "Pb", "Pb", "Pb", "Pb", "Pb", "Pb", "Pb", "Pb"], "cell": [[5.643, 0.0, 0.0], [0.0, 5.643, 0.0], [0.0, -0.15641, 49.474873]], "positions": [[1.265428, 1.322713, 49.318767], [1.410723, 1.410778, 7.997016], [1.44905, 1.405667, 15.993927], [4.232223, 1.410722, 7.997146], [4.271878, 1.410374, 15.999003], [1.474005, 4.212435, 49.29828], [1.410777, 4.232278, 7.997016], [1.449052, 4.233688, 15.989206], [4.232277, 4.232222, 7.997146], [4.272247, 4.227533, 15.994758], [0.023461, -0.0161, 1.967063], [0.000109, 3e-06, 9.996351], [0.010255, -0.013761, 17.995216], [2.795202, 2.805872, 2.038763], [2.821391, 2.821503, 9.996351], [2.814565, 2.823109, 17.989171], [1.407515, 1.365786, 4.006519], [1.410723, 1.410778, 11.995687], [1.389523, 1.400102, 19.998265], [4.238323, 1.371306, 3.990001], [4.232223, 1.410722, 11.995557], [4.206101, 1.402748, 19.954635], [1.397758, 4.198111, 4.011394], [1.410777, 4.232278, 11.995687], [1.377924, 4.216089, 20.014997], [4.232068, 4.204755, 3.994629], [4.232277, 4.232222, 11.995557], [4.190589, 4.240692, 19.98839], [5.637795, -0.010564, 5.995115], [5.642891, -3e-06, 13.994892], [2.823616, 2.803877, 6.009065], [2.821609, 2.821497, 13.994892], [2.850587, 2.750047, 21.973684], [-0.009462, 0.005888, 0.01886], [0.0, 0.0, 7.997081], [-0.108771, -0.002311, 15.993328], [2.8215, 2.8215, 7.997081], [2.710678, 2.820467, 15.996655], [-0.000397, 0.110674, 4.025082], [0.0, 0.0, 11.995622], [0.11803, 0.000154, 19.99478], [2.81673, 2.939164, 3.979171], [2.8215, 2.8215, 11.995622], [2.936164, 2.823302, 19.998456], [2.816952, 0.025945, 1.995999], [2.821574, 6e-06, 9.996351], [2.824202, -0.001355, 17.985871], [5.635261, 2.843689, 1.996466], [5.642926, 2.821506, 9.996351], [5.644098, 2.818874, 17.989498], [2.821098, 0.024328, 6.009522], [2.821426, -6e-06, 13.994892], [-0.002084, 2.846322, 6.00965], [7.4e-05, 2.821494, 13.994892], [0.052439, 2.831918, 22.017911], [1.134615, 1.692644, 24.197984], [1.091976, 1.668868, 32.470593], [1.095737, 1.614068, 40.945815], [3.941298, 1.097351, 24.10225], [3.913476, 1.032318, 32.654045], [3.916118, 0.98265, 41.112259], [4.143946, 1.259345, -0.065841], [1.748112, 4.547394, 23.938576], [1.729524, 4.490368, 32.470593], [1.729304, 4.438251, 40.912813], [4.523888, 3.947244, 24.212772], [4.551024, 3.853818, 32.654045], [4.555713, 3.798393, 41.093314], [4.375347, 4.147866, -0.09244], [0.17227, -0.15431, 26.22598], [0.175719, -0.072189, 34.676388], [0.163947, -0.183888, 43.134839], [2.671648, 2.946843, 26.224853], [2.645781, 2.749311, 34.676388], [2.658577, 2.747699, 43.125375], [1.728356, 1.059743, 28.362727], [1.729524, 1.008255, 36.882184], [1.75362, 0.92543, 45.297312], [4.539487, 1.683789, 28.225123], [4.551024, 1.644805, 36.698732], [4.561616, 1.598452, 45.159515], [1.096151, 3.883532, 28.480356], [1.091976, 3.829755, 36.882184], [1.067627, 3.748269, 45.34178], [3.900007, 4.53077, 28.282647], [3.913476, 4.466305, 36.698732], [3.89782, 4.42328, 45.195651], [5.532092, 0.008724, 21.971602], [5.47482, -0.009495, 30.450125], [5.467281, -0.096252, 38.904527], [5.520306, -0.126534, 47.350312], [2.989084, 2.737191, 30.449157], [2.997219, 2.725248, 38.904527], [2.943761, 2.630545, 47.323054], [0.035267, -0.010639, 24.118778], [0.0, -0.060157, 32.562319], [-0.00015, -0.110994, 41.01981], [2.831718, 2.822463, 24.117041], [2.8215, 2.761343, 32.562319], [2.822865, 2.709824, 41.013038], [2.813298, 2.827822, -0.041015], [-0.000465, -0.036689, 28.339032], [0.0, -0.08422, 36.790458], [0.00058, -0.138327, 45.260741], [2.82202, 2.787876, 28.338275], [2.8215, 2.73728, 36.790458], [2.818296, 2.680976, 45.236764], [2.782628, -0.076692, 26.252127], [2.766146, -0.072189, 34.676388], [2.76559, -0.150059, 43.131256], [0.057366, 2.847694, 26.187288], [0.055354, 2.749311, 34.676388], [0.051689, 2.724026, 43.120927], [2.961165, 0.052378, 22.121592], [2.871161, -0.030736, 30.444495], [2.876854, -0.096252, 38.904527], [2.867094, -0.124665, 47.342848], [5.58946, 2.758778, 30.454859], [5.587646, 2.725248, 38.904527], [5.59323, 2.676286, 47.348165]]}}, "run_times": ["r²SCAN relaxation of a strained layer in the DFT code, 4 runs (20 atoms): 28 to 85 s each on 16 vCPUs (AMD EPYC, Intel Xeon).", "r²SCAN bands and permittivity of a strained layer in the DFT code, 2 runs (20 atoms): 53 to 134 s each on 16 vCPUs (AMD EPYC, Intel Xeon).", "r²SCAN, HSE06, dielectric-dependent hybrid and spin–orbit levels of a strained layer in the DFT code, 2 runs (20 atoms): 128 to 179 s each on 16 vCPUs (AMD EPYC, Intel Xeon).", "r²SCAN relaxation of the superlattice (120 atoms): 666 s on 16 vCPUs (Intel Xeon)."]}